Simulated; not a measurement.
{"fragment": "CH3NCCH2", "formula": "C3H5N", "face": "NiSi₂(111)", "about": "Part of a network of reactions for the thermal atomic layer deposition of NiSi2 on itself. The slab was cut from the crystal at rev-vdW-DF2's lattice (a = 5.437 Å), and is 10.9 Å thick, with its lowest 50% of atoms held and Si outermost. In rev-vdW-DF2 it had the lowest surface energy of 18 endings of 9 low-index faces that aren't polar, each in its smallest cell, at chemical potentials midway between those of the film's equilibria with its two neighbouring solids. In rev-vdW-DF2's tests of this slab with Cl, CO and an adatom, a finer k-mesh than the energies' moved an energy of adsorption by up to 0.02 eV (2.5%), a wider cell (where the site was the same) by 0.009 eV (1.1%), and more held layers by 0.01 eV (1.2%), where the percentages are of those energies' mean size.", "method": "Plane-wave PAW DFT. rev-vdW-DF2 made the structures and vibrations, from starts that learned potentials proposed, and r²SCAN+rVV10, optB88-vdW and RPBE are single points on those structures. optB88-vdW is close kin to rev-vdW-DF2, so their agreement shows little, and RPBE has no dispersion, so it binds large fragments too weakly. A star marks what is adsorbed. Each fragment is alone in its cell on a clean face, where a film that grows is crowded and rough. Energies are electronic, with no zero-point energy unless they say so. The slab is Ni36Si72, with its lowest 54 atoms held, in a cell of 1.15 nm² by 27.5 Å, with a dipole correction. Its k-mesh is 2×2 shifted for structures and 3×3 shifted for energies, which are extrapolated from a Gaussian smearing of 0.2 eV. Each energy had a search for lower electronic states. rev-vdW-DF2's also tested for a magnet, and the other methods have spin only where it found one. Free molecules and solids were relaxed in rev-vdW-DF2 too, in cells and meshes of their own, and each method has one cutoff for them and the slab. Atoms count as bonded within 1.22 times the sum of their covalent radii plus 0.1 Å, and hollows of different stacking aren't told apart. Wavenumbers are with the slab held still, so by the reduced mass the stretch of a bond to one of its atoms is too low, by up to about half where that atom is much the lighter.", "search": "The learned potential PET-MAD relaxed 112 starts, which were made by docking it at random sites. It then tried 64 changes to the lowest. Another learned potential relaxed 144 more starts. DFT relaxed 2 of the proposed structures.", "known_errors": ["Against 9 binding energies of H, O and small molecules on Ru, Rh and Ir, derived from measurements, the mean absolute error was 0.33 eV (29% of the mean size) in rev-vdW-DF2, 0.49 (43%) in r²SCAN+rVV10, 0.33 (29%) in optB88-vdW and 0.29 (25%) in RPBE. In rev-vdW-DF2, all of them were too strong. RPBE's error is mostly that of NH₃ and two alkanes, which it binds too weakly or not at all. In rev-vdW-DF2, 7 differences between them of over 0.2 eV (0.61 on average) were 25% off, and 100% had the right sign. So rev-vdW-DF2 missed our pass mark (0.2 eV and 25%, with differences under 50% off and 85% right in sign). Trends between faces are barely tested. No measured case had a halogen, a precursor or a large ligand, or was on Mo or a compound.", "A random 75 early fragments were searched again, about three times as hard and from another seed. In rev-vdW-DF2 that found a state over 0.1 eV lower (3% of a mean formation energy) in 6 of them, by at most 0.8 eV. The larger ones among them had had about 50 to 65 starts on PET-MAD, where later ones have 112."], "adsorption_energy_eV": {"reaction": "CH3NCCH2(g) → CH3NCCH2*", "rev-vdW-DF2": -2.13, "r²SCAN+rVV10": -2.36, "optB88-vdW": -2.11, "RPBE": -1.09, "range": "1.27 eV, 66% of their mean size (0.25 eV without RPBE)", "signs": "agree"}, "formation_energy_eV": {"reaction": "3 CH4(g) + NH3(g) → CH3NCCH2* + 5 H2(g)", "rev-vdW-DF2": 2.98, "r²SCAN+rVV10": 3.33, "optB88-vdW": 2.92, "RPBE": 4.28, "range": "1.36 eV, 40% of their mean size (0.41 eV without RPBE)", "signs": "agree"}, "desorption": {"about": "Whole, by detailed balance with an ideal gas, assuming that every collision sticks with no barrier, on 15 sites a nm². It may react sooner. The adsorbate's atoms vibrate harmonically on a rigid slab, with imaginary modes and those under 50 cm⁻¹ raised to that, which understates the entropy of what is loosely bound.", "°C": [200, 300, 400], "rev-vdW-DF2_zero_point_change_on_adsorbing_eV": 0.07, "free_energy_of_adsorption_at_10_Pa_eV": {"rev-vdW-DF2": [-0.67, -0.37, -0.08], "r²SCAN+rVV10": [-0.9, -0.6, -0.31], "optB88-vdW": [-0.64, -0.35, -0.05], "RPBE": [0.37, 0.66, 0.96]}, "log10_rate_constant_per_s": {"rev-vdW-DF2": [-3.1, 0.7, 3.4], "r²SCAN+rVV10": [-5.6, -1.3, 1.6], "optB88-vdW": [-2.8, 0.9, 3.6], "RPBE": [7.9, 9.8, 11.1], "range": [13.5, 11.1, 9.5], "range_without_RPBE": [2.8, 2.2, 2.0]}}, "in_rev-vdW-DF2": {"bonded": "C to 1 Si; C to 1 Ni and 1 Si; N to 1 Si", "bonds_to_the_slab_Å": {"C1–Si(s)": [1.96], "C4–Si(s)": [1.98], "C4–Ni(s)": [2.04], "N5–Si(s)": [1.77]}, "own_bonds_Å": {"C1–H2": 1.1, "C1–H3": 1.1, "C1–C4": 1.51, "C4–N5": 1.42, "N5–C6": 1.45, "C6–H7": 1.1, "C6–H8": 1.1, "C6–H9": 1.1}, "bader_charge_e": -1.83, "bader_charges_e": {"C1": -0.57, "H2": 0.04, "H3": 0.03, "C4": -0.31, "N5": -1.4, "C6": 0.34, "H7": 0.02, "H8": 0.0, "H9": 0.02}, "work_function_eV": {"clean": 4.74, "with_it": 4.24}, "d_band_centre_of_the_bonded_atoms_when_clean_eV": -2.67, "largest_move_of_a_slab_atom_Å": 0.22, "wavenumbers_cm-1": "79 138 171 226 245 296 405 460 510 632 702 857 1013 1050 1063 1085 1164 1194 1372 1398 1424 1448 2907 2942 2960 3003 3008", "poses_and_their_eV_above_it_on_the_structures_mesh": [["C to 1 Si; C to 1 Ni and 1 Si; N to 1 Si", 0.0], ["C to 1 Si; C to 1 Ni and 1 Si; N to 1 Si", 0.17]], "structure_Å": "C1 0.00 0.00 1.65; H2 -1.03 0.27 1.93; H3 0.66 0.19 2.51; C4 0.16 -1.39 1.06; N5 1.28 -2.16 1.45; C6 1.60 -2.40 2.84; H7 0.72 -2.81 3.37; H8 1.93 -1.49 3.38; H9 2.42 -3.14 2.89; Si(s) 0.41 1.01 0.02; Ni(s) 0.44 -1.18 -0.94; Si(s) -1.37 -2.26 0.16; Si(s) 2.28 -2.34 0.00"}, "run_times": ["a search for a fragment's poses with the learned potential PET-MAD (117 atoms): 830 s on 16 vCPUs (AMD EPYC).", "relaxations with a learned potential, and not DFT (117 atoms): 25 s on one shared H100.", "rev-vdW-DF2 relaxation of a slab, 3 runs (108 to 117 atoms): 33 to 180 s each on 16 vCPUs (AMD EPYC).", "rev-vdW-DF2 single point on a slab, with a search for lower electronic states, 3 runs (108 to 117 atoms): 26 to 2,384 s each on 16 vCPUs (AMD EPYC, Intel Xeon).", "r²SCAN+rVV10 single point on a slab, with a search for lower electronic states, 2 runs (108 to 117 atoms): 128 to 199 s each on 16 vCPUs (AMD EPYC).", "optB88-vdW single point on a slab, with a search for lower electronic states, 2 runs (108 to 117 atoms): 47 to 86 s each on 16 vCPUs (AMD EPYC).", "RPBE single point on a slab, with a search for lower electronic states, 2 runs (108 to 117 atoms): 42 to 45 s each on 16 vCPUs (AMD EPYC).", "rev-vdW-DF2 force constants of an adsorbate by finite differences in the DFT code, 2 runs (117 atoms): 483 to 550 s each on 16 vCPUs (AMD EPYC)."]}